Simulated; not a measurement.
{"formula": "Mn6FeRu5", "space_group": "Immm", "property": "relaxed structure and formation energy", "method": {"name": "r²SCAN", "program": "dft", "known_error": "On magnetic metals in our tests, it missed measured formation enthalpies by 0.08 eV per atom and volumes by 2% on average. Its competing phases and elements may have used any of our builds. Put on one zero, their energies agreed within 0.13 meV per atom in nine of ten, but about one magnetic run in fifty ended in another state."}, "notes": ["A learned potential took the relaxation's first steps, and DFT finished it. No distortion of lower symmetry was looked for, except any that an order of spins or orbitals brings, so the crystal may be unstable against one.", "The hull is built from a list of measured and predicted phases of these elements, in the same method. Most of those were relaxed by a learned potential and then loosely by DFT, which in a few left the potential's cell as it was.", "In our tests the cohesive energies of 22 transition metals missed by 0.4 eV per atom on average, and a compound carries its elements' errors in proportion.", "The states at the Fermi level are averaged over about 0.1 eV.", "A label such as Mn1 counts that element's sites, in the structure's order.", "The formation energy is relative to antiferromagnetic δ-Mn (lower in r²SCAN than its usual form), ferromagnetic bcc Fe and hcp Ru.", "Our list of phases has no other structure of this formula, so none was compared.", "r²SCAN puts the magnetic metals Cr, Fe and Co too low in energy beside many of their compounds, so one that has been made can seem unstable, most of all where that element is among its competing phases. In our tests, the formation energies of CoSb, Co₂P, Zr₂Co, HfCo₂, FeGe, FeSi and Cr₃Si lay about 0.1 to 0.2 eV per atom above measured ones, but those of Pt's alloys with Cr or Fe (CrPt₃, FePt, FePt₃ and Fe₃Pt) lay about as far below.", "r²SCAN can give a metal moments that are too large, or that the real one lacks, and can choose the wrong order.", "r²SCAN's large moments on Mn made several metals' volumes over 5% too large in our tests."], "caution": "Some of these results are doubtful; see the notes after them.", "structure": {"cell": {"a": 3.811, "b": 7.575, "c": 11.108}, "sites": [["Mn", "4g", 0, 0.2657, 0], ["Mn", "8l", 0, 0.245, 0.3321], ["Fe", "2b", 0, 0.5, 0.5], ["Ru", "2c", 0.5, 0.5, 0], ["Ru", "4i", 0, 0, 0.1516], ["Ru", "4j", 0.5, 0, 0.3262]], "relaxed_in": "r²SCAN", "before_relaxation": {"source": "a calculated one from the Alexandria database", "space_group": "Immm", "cell": {"a": 4.207, "b": 5.938, "c": 12.593}, "sites": [["Mn", "4g", 0, 0.2398, 0], ["Mn", "8l", 0, 0.2556, 0.3374], ["Fe", "2b", 0, 0.5, 0.5], ["Ru", "2c", 0.5, 0.5, 0], ["Ru", "4i", 0, 0, 0.1698], ["Ru", "4j", 0.5, 0, 0.3333]]}}, "values": {"formation_energy_eV_per_atom": -0.09, "energy_above_hull_meV_per_atom": 27, "cohesive_energy_eV_per_atom": 4.72, "band_gap_eV": 0.0, "states_at_fermi_level_per_eV_per_atom": 0.79, "unenhanced_sommerfeld_coefficient_mJ_per_K2_per_mol_of_atoms": 1.87, "density_g_per_cm3": 9.23, "volume_Å3_per_atom": 13.36, "magnetic_order": "antiferromagnetic", "kind_of_order_is_decided_in_this_method": true, "net_moment_μB_per_formula_unit": 0.0, "dimensions_of_bonding": 3, "is_polar": false, "nearest_neighbours_Å": {"Fe–Ru": 2.54, "Mn–Ru": 2.6}, "neighbours": {"Mn1": "6 Ru (2 at 2.60 and 4 at 2.62 Å), 4 Mn at 2.67 Å and 2 Fe at 2.77 Å [cuboctahedron]", "Mn2": "7 Ru at 2.61 to 2.73 Å, 4 Mn (2 at 2.64 and 2 at 2.67 Å) and 1 Fe at 2.68 Å [cuboctahedron]", "Fe": "4 Ru at 2.54 Å and 8 Mn (4 at 2.68 and 4 at 2.77 Å) [cuboctahedron]", "Ru1": "8 Mn (4 at 2.60 and 4 at 2.63 Å) and 4 Ru at 2.71 Å [cuboctahedron]", "Ru2": "2 Fe at 2.54 Å, 8 Mn (2 at 2.62, 4 at 2.72 and 2 at 2.73 Å) and 2 Ru at 2.72 Å [cuboctahedron]", "Ru3": "8 Mn (2 at 2.61, 2 at 2.62 and 4 at 2.66 Å) and 4 Ru (2 at 2.71 and 2 at 2.72 Å) [cuboctahedron]"}, "shortest_distances_of_other_pairs_Å": {"Fe–Fe": 3.81}, "lowest_mixture_of_other_formulas": [{"formula": "MnRu", "space_group": "Pm-3m", "share_of_atoms": 0.75, "formation_energy_eV_per_atom": -0.122, "structure_is_by_analogy": true}, {"formula": "Mn3Ru", "space_group": "P4/mmm", "share_of_atoms": 0.167, "formation_energy_eV_per_atom": -0.151, "structure_is_from": "our own calculations"}, {"formula": "Fe", "share_of_atoms": 0.083}], "energy_above_that_mixture_meV_per_atom": 27}, "notes_on_the_results": {"notes": ["The crystal's relaxation moved far from the starting structure."]}, "run_times": {"relaxation_and_ground_state": ["The learned potential PET-OMat, first guess at the structure, which DFT may not use (12 atoms): 11 s on 4 vCPUs (Intel Xeon).", "r²SCAN single point, 13 runs (12 atoms, spin-polarised): from 28 s (64 k-points) to 76 s (243 k-points, light settings) on 4 vCPUs (Intel Xeon), summing to 11 min.", "r²SCAN single point, 45 runs (spin-polarised): from 8 s (12 atoms, 300 k-points, light settings) to 79 s (24 atoms, 216 k-points, light settings) on 16 vCPUs, summing to 22 min.", "r²SCAN relaxation, 8 runs (spin-polarised): from 14 s (12 atoms, 243 k-points, 2 steps) to 2.5 min (24 atoms, 150 k-points, 12 steps) on 16 vCPUs, summing to 8.8 min.", "r²SCAN single point, 3 runs (12 atoms, spin-polarised, light settings): from 27 s (300 k-points) to 3.8 min (243 k-points) on 16 vCPUs (Intel Xeon), summing to 5.2 min.", "r²SCAN single point with band energies (24 atoms, 270 k-points, bands at 162 k-points, spin-polarised): 2.1 min on 16 vCPUs (Intel Xeon).", "Together these used 11 vCPU-hours."]}}